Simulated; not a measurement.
{"formula": "Zn4MnS5", "space_group": "Cm", "property": "refractive index and optical absorption", "method": {"name": "r²SCAN by independent particles, moved to HSE06's gap, without excitons, local fields, phonons or spin–orbit coupling", "program": "dft", "known_error": "We have no test on magnets, and in our tests on 54 other crystals with direct gaps over 1.2 eV, it missed the refractive index measured below the gap by 3% on average."}, "notes": ["In a magnet one shift for all transitions is crude, and those within an ion's own shell, which colour many such crystals, are missing.", "The onsets share the error of HSE06's gap. In our tests on eight chalcogenides of divalent manganese, HSE06 missed the measured gap by 0.3 eV on average, and was about 1 eV too narrow in the one oxide.", "The remaining notes are on the crystal's structure and ground state.", "r²SCAN can choose the wrong magnetic order, or give one to a crystal that really has none."], "caution": "The crystal's structure or ground state is in some doubt; see the notes after the results.", "values": {"refractive_index_at_long_wavelengths": 2.29, "electronic_permittivity": 5.22, "refractive_index_at_589_nm": 2.38, "refractive_index_at_589_nm_by_polarisation": {"at 27° from a": 2.37, "at 57° from c": 2.38, "along b": 2.39}, "birefringence_at_long_wavelengths": 0.017, "birefringence_at_589_nm": 0.023, "abbe_number": 18, "onset_of_direct_absorption_at_1_per_μm_eV": 3.43, "onset_above_band_gap_eV": 0.07, "onset_of_direct_absorption_at_10_per_μm_eV": 4.06, "direct_absorption_at_589_nm_per_μm": 0, "efficiency_of_an_ideal_solar_cell_0.5_μm_thick_by_direct_absorption_percent": 1.6}, "structure": {"cell": {"a": 12.731, "b": 3.821, "c": 9.411, "beta": 119.36}, "sites": [["Zn", "2a", 0, 0, 0], ["Zn", "2a", 0.1998, 0, 0.7963], ["Zn", "2a", 0.403, 0, 0.606], ["Zn", "2a", 0.6042, 0, 0.4028], ["Mn", "2a", 0.8016, 0, 0.2006], ["S", "2a", 0.0068, 0, 0.2525], ["S", "2a", 0.1969, 0, 0.0427], ["S", "2a", 0.4002, 0, 0.8524], ["S", "2a", 0.6003, 0, 0.6488], ["S", "2a", 0.804, 0, 0.4582]], "relaxed_in": "r²SCAN", "starting_structure": "a guess, made by putting other elements into another crystal's structure, and relaxing or resizing it with learned potentials"}, "ground_state": {"method": "r²SCAN", "program": "dft", "energy_above_hull_meV_per_atom": 9, "magnetic_order": "antiferromagnetic"}, "notes_on_the_results": {"notes": ["Every transition is moved up by 0.78 eV, which makes the least direct gap 3.36 eV, as in HSE06. That is also its band gap.", "The transition across r²SCAN's least direct gap is allowed: its Kane energy 2|p|²/m is 2.10 eV, as a mean over polarisations. Another strong transition lies only 0.08 eV higher, and isn't counted.", "Some polarisation reaches 1 per μm at 3.38 eV, and at 3.49 eV all of them do, a spread of 0.11 eV. The first polarisation lies at 24° from a and the last at 22° from b, 89° apart.", "Up to 10 eV, the mean ε₂, smoothed by 0.1 eV, has a peak of 10 at 7.5 eV.", "The remaining notes are on the crystal's structure and ground state.", "Without a U, the gap in r²SCAN of a compound with moments on an open d shell can be several times too narrow."]}, "run_times": {"this_property": ["HSE06 single point with band energies (20 atoms, 24 k-points, bands at 5 k-points, spin-polarised): 1.8 min on 16 vCPUs (AMD EPYC).", "r²SCAN single point with independent-particle optics (20 atoms, 120 k-points, 60-point k-mesh for the optics, 180 bands, k·p interpolation between the k-points, spin-polarised): 2.9 min on 16 vCPUs (AMD EPYC).", "r²SCAN single point with independent-particle optics (20 atoms, 120 k-points, 1 k-point for the optics, 47 empty bands, spin-polarised): 2.3 min on 16 vCPUs (AMD EPYC).", "Together these used 1.9 vCPU-hours."]}}